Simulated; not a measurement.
{"formula": "Ta4Nb4Au", "space_group": "I4/mmm", "property": "electric field gradients and quadrupole couplings", "method": {"name": "r²SCAN", "program": "dft", "known_error": "These runs use's own PAW data, which differ from the ground state's."}, "notes": ["The gradients are for atoms at rest. Vzz is the tensor's principal value of largest size. A coupling is the size of eQVzz/h, for the isotope's tabulated quadrupole moment Q (Stone, IAEA, INDC(NDS)-0833, 2021).", "Spin–orbit coupling is left out, which can move the gradients at and beside Ta and Au. In our tests it moved some heavy elements' by next to nothing, and Bi's in Bi₂Se₃ by over half."], "caution": "Some of these results are doubtful; see the notes after them.", "structure": {"cell": {"a": 9.701, "c": 3.421}, "sites": [["Ta", "8h", 0.3319, 0.3319, 0], ["Nb", "8i", 0.3315, 0, 0], ["Au", "2a", 0, 0, 0]], "relaxed_in": "r²SCAN", "starting_structure": "a guess, made by putting other elements into another crystal's structure, and relaxing or resizing it with learned potentials"}, "values": {"sites": {"Ta": {"Vzz_1e21_V_per_m2": -2.11, "asymmetry": 0.41, "isotope": "181Ta", "quadrupole_coupling_size_MHz": 161, "highest_NQR_line_MHz": 34.0}, "Nb": {"Vzz_1e21_V_per_m2": 6.66, "asymmetry": 0.27, "isotope": "93Nb", "quadrupole_coupling_size_MHz": 51.5, "highest_NQR_line_MHz": 8.53}, "Au": {"Vzz_1e21_V_per_m2": 8.52, "asymmetry": 0.0, "Vzz_axis": "along c", "isotope": "197Au", "quadrupole_coupling_size_MHz": 113, "highest_NQR_line_MHz": 56.3}}}, "ground_state": {"method": "r²SCAN", "program": "dft", "energy_above_hull_meV_per_atom": 3, "magnetic_order": "none"}, "notes_on_the_results": {"notes": ["By Löwdin's projections in the DFT code, Au's d orbitals hold 9.41 electrons, and dxy + dx²−y² − (dxz + dyz)/2 − dz² is −0.04, with z along the axis of Vzz. These counts move charge from anions to cations, so they compare only between sites with like neighbours, and to about 0.03 electron. A positive imbalance makes Vzz more positive, but uneven p orbitals, which aren't counted, often outweigh it.", "The gradient at Au is less sure than the known error says. Those of linear gold(I) were 11 to 38% too small, and those of square-planar gold(III) up to 1.9 mm/s off, most of all where the measured one is near zero.", "At Ta and Nb, a coarser mesh of k-points may change the gradient by up to a quarter, or by 0.04 × 10²¹ V/m² where it is small."]}, "run_times": {"this_property": ["r²SCAN single point with electric field gradients (9 atoms, 2,592 k-points): 90 s on 4 vCPUs (Intel Xeon).", "r²SCAN single point with electric field gradients on a coarser k-mesh as a check (9 atoms, 1,280 k-points): 43 s on 4 vCPUs (Intel Xeon).", "r²SCAN single point (9 atoms, 648 k-points): 25 s on 4 vCPUs (AMD EPYC).", "Together these used 11 vCPU-minutes."]}}